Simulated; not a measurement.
{"formula": "FePd5Zn2", "space_group": "Pbam", "property": "magnetic ground state among collinear orders", "method": {"name": "r²SCAN", "program": "dft", "known_error": "On metals of V to Ni other than oxides and halides in our tests, it told rightly whether a magnet has a net moment or is an antiferromagnet in 82 of 96, made strong magnets' net moments 14% too large on average, and gave moments to 13 of 22 that have no magnetic order. Its competing phases and elements may have used any of our builds. Put on one zero, their energies agreed within 0.13 meV per atom in nine of ten, but about one magnetic run in fifty ended in another state."}, "notes": ["The moments are spins alone, and a site's is that within a sphere whose radius is about 0.4 of its atom's shortest bond.", "A label such as Pd2 counts that element's sites, in the structure's order.", "r²SCAN puts the magnetic metals Cr, Fe and Co too low in energy beside many of their compounds, so one that has been made can seem unstable, most of all where that element is among its competing phases.", "Plain r²SCAN's moments in the antiferromagnetic metals that we tested were about right where the measured ones are large, but 1 to 2 μB too high where those are about 2 μB or less. Plain r²SCAN also gives moments, small or large, to many metals that have no magnetic order."], "caution": "Some of these results are doubtful; see the notes after them.", "values": {"magnetic_order": "antiferromagnetic", "kind_of_order_is_decided_in_this_method": false, "net_moment_μB_per_formula_unit": 0.0, "site_moments_μB": {"Fe": [3.46, -3.46], "Pd2": [0.12, -0.12], "Pd3": [0.15, -0.15]}, "list_of_orders": [{"order": "the ground state's order (spins opposed in none of the Fe–Fe pairs at 4.21 Å, all at 5.32 Å and half at 5.75 Å)", "energy_meV_per_magnetic_atom": -5.8}, {"order": "spins opposed in all of the Fe–Fe pairs at 4.21 Å, all at 5.32 Å and half at 5.75 Å", "energy_meV_per_magnetic_atom": -2.5}, {"order": "parallel spins", "energy_meV_per_magnetic_atom": 0}, {"order": "spins opposed in none of the Fe–Fe pairs at 4.21 Å, none at 5.32 Å and half at 5.75 Å", "energy_meV_per_magnetic_atom": 6.7}]}, "structure": {"cell": {"a": 5.321, "b": 10.197, "c": 4.213}, "sites": [["Fe", "2a", 0, 0, 0], ["Pd", "2c", 0, 0.5, 0], ["Pd", "4g", 0.1378, 0.2338, 0], ["Pd", "4h", 0.165, 0.8862, 0.5], ["Zn", "4h", 0.1558, 0.63, 0.5]], "relaxed_in": "r²SCAN", "starting_structure": "a calculated one from the Alexandria database"}, "ground_state": {"method": "r²SCAN", "program": "dft", "energy_above_hull_meV_per_atom": 24}, "notes_on_the_results": {"notes": ["By their coarse meshes of k-points, the list's energies can be several meV off.", "The magnetic order is undecided, since the lowest states are too close to rank with confidence. One of them has a net moment of 4.2 μB per formula unit, and the values are for another. Spins are parallel out to 4.21 Å, and opposed in all of the Fe–Fe pairs at 5.32 Å and in half at 5.75 Å. The spins form (100) layers 2.7 Å apart, two up and two down.", "This is the lowest state found from nine collinear starts. The list's distances and energies, per Fe, are from rougher runs with fewer k-points, on the structure relaxed from parallel spins. With the full k-points, and relaxed only where that promised a gain, this state lies 2.5 meV per Fe below parallel spins. Relaxing this order promised next to no gain, so its structure is the one to which the parallel start relaxed. The list leaves out further states, from +21 up."]}}